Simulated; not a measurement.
{"formula": "Ba2PdPtGa6", "space_group": "R-3m", "property": "electric field gradients and quadrupole couplings", "method": {"name": "r²SCAN", "program": "our DFT code", "known_error": "These runs use's own PAW data, which differ from the ground state's."}, "notes": ["The gradients are for atoms at rest. Vzz is the tensor's principal value of largest size. A coupling is the size of eQVzz/h, for the isotope's tabulated quadrupole moment Q (Stone, IAEA, INDC(NDS)-0833, 2021).", "Spin–orbit coupling is left out, which can move the gradients at and beside Pt. In our tests it moved some heavy elements' by next to nothing, and Bi's in Bi₂Se₃ by over half.", "We haven't compared a gradient at Pt with measurement, so the known error doesn't cover it."], "caution": "Some of these results are doubtful; see the notes after them.", "values": {"sites": {"Ba": {"Vzz_1e21_V_per_m2": -10.6, "asymmetry": 0.0, "isotope": "137Ba", "quadrupole_coupling_size_MHz": 60.7, "highest_NQR_line_MHz": 30.3}, "Pd": {"Vzz_1e21_V_per_m2": -0.83, "asymmetry": 0.0, "isotope": "105Pd", "quadrupole_coupling_size_MHz": 13.2, "highest_NQR_line_MHz": 3.96}, "Pt": {"Vzz_1e21_V_per_m2": 1.78, "asymmetry": 0.0, "Vzz_axis": "along c"}, "Ga": {"Vzz_1e21_V_per_m2": -7.84, "asymmetry": 0.92, "isotope": "69Ga", "quadrupole_coupling_size_MHz": 32.4, "highest_NQR_line_MHz": 18.3}}}, "structure": {"cell": {"a": 6.583, "c": 17.913}, "sites": [["Ba", "6c", 0, 0, 0.2046], ["Pd", "3a", 0, 0, 0], ["Pt", "3b", 0, 0, 0.5], ["Ga", "18h", 0.1323, 0.8677, 0.6165]], "relaxed_in": "r²SCAN", "starting_structure": "a calculated one from the Alexandria database"}, "ground_state": {"method": "r²SCAN", "program": "our DFT code", "energy_above_hull_meV_per_atom": 49, "magnetic_order": "none"}, "notes_on_the_results": {"notes": ["By Löwdin's projections in our DFT code, Pt's d orbitals hold 8.97 electrons, and dxy + dx²−y² − (dxz + dyz)/2 − dz² is +0.13, with z along the axis of Vzz. These counts move charge from anions to cations, so they compare only between sites with like neighbours, and to about 0.03 electron. A positive imbalance makes Vzz more positive, but uneven p orbitals, which aren't counted, often outweigh it.", "The gradient at Pd and Pt is what is left of large parts that cancel. In our repeats of gradients over 0.3 × 10²¹ V/m² that passed our other checks, our DFT code's and VASP's sizes differed by over a quarter at 3 of 36 sites of Pd.", "At Ba, Pd and Ga, a coarser mesh of k-points may change the gradient by up to a quarter, or by 0.04 × 10²¹ V/m² where it is small.", "Where the asymmetry is near 1, Vzz's sign and axis say little."]}, "run_times": {"this_property": ["Our DFT code, r²SCAN single point with electric field gradients (10 atoms, 2,000 k-points): 1.8 min on 4 vCPUs (Intel Xeon).", "Our DFT code, r²SCAN single point with electric field gradients on a coarser k-mesh as a check (10 atoms, 1,024 k-points): 60 s on 4 vCPUs (Intel Xeon).", "Our DFT code, r²SCAN single point (10 atoms, 432 k-points): 26 s on 4 vCPUs (AMD EPYC).", "Together these used 13 vCPU-minutes."]}}